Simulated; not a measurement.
{"formula": "Mg2CoBr6", "space_group": "P-31m", "property": "magnetic ground state among collinear orders", "method": {"name": "r²SCAN+U+rVV10 (U = 2.3 eV on Co)", "program": "dft", "known_error": "On oxides and halides with a U in our tests, it told rightly whether a magnet has a net moment or is an antiferromagnet in 158 of 184, missed measured ordered moments by 0.3 μB on average, and gave an order to 10 of 11 that really have none. Its competing phases and elements may have used any of our builds. Put on one zero, their energies agreed within 0.13 meV per atom in nine of ten, but about one magnetic run in fifty ended in another state."}, "notes": ["The moments are spins alone, and a site's is that within a sphere whose radius is about 0.4 of its atom's shortest bond.", "In our tests on five chlorides and bromides, the gap in r²SCAN with a U was up to 1.5 eV too narrow."], "caution": "Some of these results are doubtful; see the notes after them.", "structure": {"cell": {"a": 6.58, "c": 6.22}, "sites": [["Mg", "2c", "1/3", "2/3", 0], ["Co", "1a", 0, 0, 0], ["Br", "6k", 0.3276, 0, 0.238]], "relaxed_in": "r²SCAN+U+rVV10 (U = 2.3 eV on Co)", "starting_structure": "a calculated one from the Alexandria database"}, "values": {"magnetic_order": "antiferromagnetic", "kind_of_order_is_decided_in_this_method": true, "net_moment_μB_per_formula_unit": 0.0, "site_moments_μB": {"Co": [2.67, -2.67], "Br": [0.03, -0.03]}, "list_of_orders": [{"order": "the ground state's order (spins opposed in all of the Co–Co pairs at 6.22 Å and none at 6.58 Å)", "energy_meV_per_magnetic_atom": -1.3}, {"order": "spins opposed in none of the Co–Co pairs at 6.22 Å and 2/3 at 6.58 Å", "energy_meV_per_magnetic_atom": -0.9}, {"order": "spins opposed in all of the Co–Co pairs at 6.22 Å and 2/3 at 6.58 Å", "energy_meV_per_magnetic_atom": -0.4}, {"order": "parallel spins", "energy_meV_per_magnetic_atom": 0}]}, "ground_state": {"method": "r²SCAN+U+rVV10", "program": "dft", "energy_above_hull_meV_per_atom": 3}, "notes_on_the_results": {"notes": ["By their coarse meshes of k-points, the list's energies can be several meV off.", "Spins are opposed in all of the Co–Co pairs at 6.22 Å and in none at 6.58 Å. The spins form alternating (001) layers, 6.2 Å apart. With its spins parallel, the net moment is 3.00 μB per formula unit, which counts the spin outside the spheres too.", "This is the lowest state found from nine collinear starts. The list's distances and energies, per Co, are from rougher runs with fewer k-points, on the structure relaxed from parallel spins. With the full k-points, and relaxed only where that promised a gain, this state lies 1.3 meV per Co below parallel spins. Relaxing this order promised next to no gain, so its structure is the one to which the parallel start relaxed. The list leaves out the state without moments, which lies at +2409.", "The electrons with a U may settle in several states, and this is the lowest that a search found in this cell."]}}